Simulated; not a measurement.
{"formula": "CoPtZn2", "space_group": "Fm-3m", "property": "magnetic moments under pressure", "method": {"name": "r²SCAN, from cells of slightly less and more volume with the shape and atoms relaxed, at 0 K", "program": "dft", "known_error": "In our tests of r²SCAN on three strongly magnetic metals, the net moment's fall with pressure was within 12% of the measured one in two of them, but three times too small in YFe₂, and in 29 crystals whose d ln m/d ln V was 1 or more, another meta-GGA found no magnetic order in half, and typically differed by a factor of two in the rest."}, "notes": ["The values leave out spin–orbit coupling.", "The remaining notes are on the crystal's structure and ground state.", "r²SCAN puts the magnetic metals Cr, Fe and Co too low in energy beside many of their compounds, so one that has been made can seem unstable, most of all where that element is among its competing phases.", "r²SCAN can give a metal moments that are too large, or that the real one lacks, and can choose the wrong order."], "values": {"log_moment_slope_with_log_volume": 0.98, "hydrostatic_bulk_modulus_GPa": 160}, "structure": {"cell": {"a": 5.967}, "sites": [["Co", "4a", 0, 0, 0], ["Pt", "4b", 0.5, 0.5, 0.5], ["Zn", "8c", 0.25, 0.25, 0.25]], "relaxed_in": "r²SCAN", "starting_structure": "a calculated one from the Open Quantum Materials Database"}, "ground_state": {"method": "r²SCAN", "program": "dft", "energy_above_hull_meV_per_atom": 61, "magnetic_order": "antiferromagnetic"}, "notes_on_the_results": {"notes": ["With 2% less and more volume (steps of 0.02 in ln V), and the shape and atoms relaxed, in the same magnetic order, the pressure changes by +3.36 and −3.06 GPa, which is a bulk modulus of 160 GPa.", "The integral of the spin density's size, which is 0.47 μB per atom, changes by −2.05% when squeezed and by +1.88% when stretched, so d ln m/d ln V is 0.98."]}, "run_times": {"this_property": ["r²SCAN relaxation in a fixed cell, 5 runs (8 atoms, 864 k-points, spin-polarised): from 8 s (1 step) to 32 s (3 steps) on 16 vCPUs, summing to 88 s."]}}